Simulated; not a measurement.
{"formula": "Ba3Pt2Sb3", "space_group": "Cmcm", "property": "electric field gradients and quadrupole couplings", "method": {"name": "r²SCAN+rVV10", "program": "dft", "known_error": "These runs use's own PAW data, which differ from the ground state's."}, "notes": ["The gradients are for atoms at rest. Vzz is the tensor's principal value of largest size. A coupling is the size of eQVzz/h, for the isotope's tabulated quadrupole moment Q (Stone, IAEA, INDC(NDS)-0833, 2021). A site's number counts its element's sites in the structure's order.", "Spin–orbit coupling is left out, which can move the gradients at and beside Pt and Sb. In our tests it moved some heavy elements' by next to nothing, and Bi's in Bi₂Se₃ by over half.", "We haven't compared a gradient at Pt with measurement, so the known error doesn't cover it."], "caution": "Some of these results are doubtful; see the notes after them.", "values": {"sites": {"Ba1": {"Vzz_1e21_V_per_m2": -6.52, "asymmetry": 0.53, "isotope": "137Ba", "quadrupole_coupling_size_MHz": 37.2, "highest_NQR_line_MHz": 19.5}, "Ba2": {"Vzz_1e21_V_per_m2": 7.46, "asymmetry": 0.67, "isotope": "137Ba", "quadrupole_coupling_size_MHz": 42.6, "highest_NQR_line_MHz": 22.8}, "Pt": {"Vzz_1e21_V_per_m2": 9.75, "asymmetry": 0.19, "Vzz_axis": "at 85° to its shortest bond (to Sb)"}, "Sb1": {"Vzz_1e21_V_per_m2": 16.7, "asymmetry": 0.78, "isotope": "121Sb", "quadrupole_coupling_size_MHz": 219, "highest_NQR_line_MHz": 60.0}, "Sb2": {"Vzz_1e21_V_per_m2": -18.7, "asymmetry": 0.83, "isotope": "121Sb", "quadrupole_coupling_size_MHz": 246, "highest_NQR_line_MHz": 66.8}}}, "structure": {"cell": {"a": 4.691, "b": 12.518, "c": 16.338}, "sites": [["Ba", "4c", 0, 0.1382, 0.25], ["Ba", "8f", 0, 0.4288, 0.1041], ["Pt", "8f", 0, 0.2772, 0.6009], ["Sb", "4c", 0, 0.835, 0.25], ["Sb", "8f", 0, 0.1566, 0.0399]], "relaxed_in": "r²SCAN+rVV10", "starting_structure": "a calculated one from the Alexandria database"}, "ground_state": {"method": "r²SCAN+rVV10", "program": "dft", "energy_above_hull_meV_per_atom": 61, "magnetic_order": "none"}, "notes_on_the_results": {"notes": ["By Löwdin's projections in the DFT code, Pt's d orbitals hold 9.09 electrons, and dxy + dx²−y² − (dxz + dyz)/2 − dz² is −0.03, with z along the axis of Vzz. These counts move charge from anions to cations, so they compare only between sites with like neighbours, and to about 0.03 electron. A positive imbalance makes Vzz more positive, but uneven p orbitals, which aren't counted, often outweigh it.", "The gradient at Pt is what is left of large parts that cancel.", "At Ba1, Ba2, Sb1 and Sb2, a coarser mesh of k-points may change the gradient by up to a quarter, or by 0.04 × 10²¹ V/m² where it is small.", "Where the asymmetry is near 1, Vzz's sign and axis say little.", "The remaining notes are on the crystal's structure and ground state.", "Another structure of this formula, one from Alexandria in space group Cmcm too but with its atoms arranged differently, lies 34 meV per atom below the crystal."]}, "run_times": {"this_property": ["r²SCAN+rVV10 single point with electric field gradients (16 atoms, 450 k-points): 3.0 min on 4 vCPUs (Intel Xeon).", "r²SCAN+rVV10 single point with electric field gradients on a coarser k-mesh as a check (16 atoms, 192 k-points): 2.6 min on 4 vCPUs (Intel Xeon).", "r²SCAN+rVV10 single point (16 atoms, 192 k-points): 46 s on 16 vCPUs (Intel Xeon).", "Together these used 35 vCPU-minutes."]}}